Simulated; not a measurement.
{"formula": "Ti5NbFe4", "space_group": "P4/mmm", "property": "Mössbauer parameters", "of": {"nucleus": "57Fe"}, "method": {"name": "r²SCAN", "program": "dft", "known_error": "In our tests its isomer shifts missed 37 measured ones by 0.07 mm/s on average, and its splittings were typically a quarter off, but far more in FeSi, FeP and FeSe and where d orbitals are nearly degenerate."}, "notes": ["The parameters are for atoms at rest. Velocities are for the γ ray of 14.41 keV. The splitting has the sign of eQVzz, for the excited level's tabulated quadrupole moment Q of +160 mb (Stone, IAEA, INDC(NDS)-0833, 2021). A site's number counts its element's sites in the structure's order.", "The isomer shift is against α-iron, at room temperature, from the density at the nucleus by a straight line that is fitted to the measured shifts of 37 sites.", "The remaining notes are on the crystal's structure and ground state.", "r²SCAN puts the magnetic metals Cr, Fe and Co too low in energy beside many of their compounds, so one that has been made can seem unstable, most of all where that element is among its competing phases."], "values": {"sites": {"Fe1": {"isomer_shift_mm_per_s": -0.27, "quadrupole_splitting_mm_per_s": -0.04, "Vzz_1e21_V_per_m2": -0.25, "asymmetry": 0, "Vzz_axis": "along c"}, "Fe2": {"isomer_shift_mm_per_s": -0.29, "quadrupole_splitting_mm_per_s": -0.02, "Vzz_1e21_V_per_m2": -0.13, "asymmetry": 0, "Vzz_axis": "along c"}}, "mean_isomer_shift_mm_per_s": -0.28}, "structure": {"cell": {"a": 2.947, "c": 15.729}, "sites": [["Ti", "1a", 0, 0, 0], ["Ti", "2g", 0, 0, 0.1864], ["Ti", "2g", 0, 0, 0.3723], ["Nb", "1d", 0.5, 0.5, 0.5], ["Fe", "2h", 0.5, 0.5, 0.0935], ["Fe", "2h", 0.5, 0.5, 0.2809]], "relaxed_in": "r²SCAN", "starting_structure": "a calculated one from the Alexandria database"}, "ground_state": {"method": "r²SCAN", "program": "dft", "energy_above_hull_meV_per_atom": 22, "magnetic_order": "none"}, "notes_on_the_results": {"notes": ["By Löwdin's projections, Fe1's d orbitals hold 6.99 electrons, and dxy + dx²−y² − (dxz + dyz)/2 − dz² is −0.01, with z along the axis of Vzz; Fe2's d orbitals hold 6.99 electrons, and dxy + dx²−y² − (dxz + dyz)/2 − dz² is −0.01, with z along the axis of Vzz. These counts move charge from anions to cations, so they compare only between sites with like neighbours, and to about 0.03 electron. A positive imbalance makes Vzz more positive, but uneven p orbitals, which aren't counted, often outweigh it."]}, "run_times": {"this_property": ["r²SCAN single point with electric field gradients (10 atoms, 2,904 k-points): 23 s on 16 vCPUs (AMD EPYC).", "r²SCAN single point with electric field gradients (10 atoms, 1,350 k-points): 42 s on 4 vCPUs (AMD EPYC).", "r²SCAN single point (10 atoms, 676 k-points): 35 s on 4 vCPUs (AMD EPYC).", "Together these used 11 vCPU-minutes."]}}